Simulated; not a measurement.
{"formula": "Mg2TiO4", "space_group": "P4_122", "property": "point defect", "of": {"defect": "Ti on Mg's site", "site": ["Mg", "4a", 0, 0.2485, 0]}, "method": {"name": "DD-RSH-CAM supercell at one k-point, with the atoms held where r²SCAN left them after a search in PBEsol, and corrected for its size", "program": "VASP 6.6.1, with our DFT code for the band gap and the permittivities, and pydefect 0.10.1 for the correction", "known_error": "This sort of defect wasn't checked systematically, but donors' levels deeper than 0.1 eV were 0.4 eV from measured ones on average, and anion vacancies' 0.2 eV."}, "notes": ["The remaining notes are on the crystal's structure and ground state.", "In a wide-gap oxide of Ti, V, Nb, Ta, Mo or W, the gap in r²SCAN is typically 0 to 15% below the measured edge of absorption, by our tests."], "caution": "Some of these results are doubtful; see the notes after them.", "structure": {"cell": {"a": 5.978, "c": 8.396}, "sites": [["Mg", "4a", 0, 0.2485, 0], ["Mg", "4c", 0.2521, 0.2521, 0.375], ["Ti", "4b", 0.5, 0.2365, 0], ["O", "8d", 0.0266, 0.2627, 0.7523], ["O", "8d", 0.2607, 0.4831, 0.9834]], "relaxed_in": "r²SCAN", "starting_structure": "a calculated one from the Materials Cloud three-dimensional crystals database, as copied in the data set Massive Atomic Diversity"}, "values": {"stable_charges": null, "transition_levels": null}, "ground_state": {"method": "r²SCAN", "program": "our DFT code", "energy_above_hull_meV_per_atom": 5, "magnetic_order": "none"}, "notes_on_the_results": {"notes": ["Charges from +2 to −2 were calculated, in a supercell of 112 atoms whose images lie 11.9 Å apart. There, at one mean-value k-point, away from Γ, VASP relaxed 20 defect structures with PBEsol, and then, with r²SCAN, the best at each charge that the defect held. A relaxation stops, often at its first step in the second functional, once it is predicted to gain under 4 meV more in the first or 8 meV in the second, and that gain is counted. One that runs out of steps may have up to 50 meV left. The size correction (after Kumagai and Oba) uses a static permittivity of 13.0 to 18.7 by axis. Of two sites it is on the one that is lowest at a charge of +2, by 0.07 eV in PBEsol. Its other charges were started only there, and on another site its levels may differ.", "VASP then ran DD-RSH-CAM on five of the defect's structures and on the perfect cell, with the atoms held. Those are the states that were stable in r²SCAN or might become so, and the hybrid hasn't tested any other charge. The valence-band top is the perfect cell's highest level, moved by r²SCAN's step from its k-point to the true top, and the gap of 7.1 eV is DD-RSH-CAM's by our DFT code. DD-RSH-CAM's share of exact exchange falls from 100% at short range to 26% at long range, which is the inverse of the crystal's electronic permittivity, and is half way between at 0.3 Å. Where a band edge is made of d levels whose shell isn't full, DD-RSH-CAM's gap can be far too wide: by 1 to 3 eV in the monoxides from MnO to NiO (Liu et al., 2020, J. Phys.: Condens. Matter 32, 015502). In our tests it is 0.7 eV too wide in TiO₂, whose shell is empty, and in LiCoO₂, whose cobalt has no moment, it is 6.5 eV where HSE06 gives 4.2.", "Its levels in DD-RSH-CAM aren't settled, since not every run finished soundly.", "Counting from the valence-band top, the study from r²SCAN's energies, in HSE06's gap of 5.2 eV, has (+2/+1) at 3.79 eV; (+1/0) at 4.26 eV; (0/−1) at 4.56 eV. That puts (+2/+1) 1.44 eV, (+1/0) 0.98 eV and (0/−1) 0.68 eV below HSE06's conduction-band bottom.", "These further numbers aren't settled. By DD-RSH-CAM's own states, at +2, +1, −1 and −2, (+2/+1) lies 2.91 eV below the conduction-band bottom, and (+1/−1) lies 2.02 eV below the conduction-band bottom."]}, "run_times": {"this_property": ["Our DFT code, r²SCAN DFPT permittivity and Born charges with their ground state (28 atoms, 36 k-points, further k-points of its own for the field's response): 17 s on 16 vCPUs (Intel Xeon).", "Our DFT code, RPA@r²SCAN dielectric matrix at one q-point with its ground state (28 atoms, 2 k-points, 1,252 empty bands, 150 eV screening cutoff): 34 s on 16 vCPUs (AMD EPYC).", "Our DFT code, DD-RSH-CAM single point (28 atoms, 32 k-points): 76 s on 16 vCPUs (AMD EPYC).", "Our DFT code, r²SCAN single point (28 atoms, 36 k-points): 13 s on 4 vCPUs (AMD EPYC).", "Our DFT code, HSE06 single point (28 atoms, 32 k-points): 52 s on 16 vCPUs (AMD EPYC).", "Our DFT code, r²SCAN single point with band energies (28 atoms, 64 k-points, bands at 4 k-points): 22 s on 4 vCPUs (AMD EPYC).", "Our DFT code, r²SCAN DFPT Γ-point phonons, permittivity and Born charges with their ground state (28 atoms, 36 k-points, further k-points of its own for the field's response): 76 s on 16 vCPUs (AMD EPYC).", "pydefect, finite-size charge corrections, 22 runs: 2 to 3 s each on 4 vCPUs, summing to 51 s.", "Its runs, timed or not, include those on the perfect crystal, and the semilocal search for the defect's structures."]}}